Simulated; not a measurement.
{"formula": "CuAlTeS", "space_group": "Cc", "property": "lattice thermal conductivity", "of": {"temperature_K": 600}, "method": {"name": "the phonons' Boltzmann equation with three-phonon, four-phonon and isotope scattering, and wave-like tunnelling between branches, on forces from r²SCAN", "program": "The DFT code, phono3py 4.13 and FourPhonon 1.3, with our own scripts for the force constants", "known_error": "In our test of r²SCAN near 300 K on 7 crystals with such strongly damped phonons, it was typically a factor of 1.4 from the measured value, and mostly too low."}, "notes": ["Te and S are ordered here on sites with like surroundings, over which a real sample may mix them at random. The conductivity is the ordered model's. Scattering by disorder is left out, so the disordered alloy's may be several times lower, above all where it mixes unlike masses.", "The conductivity is a mean over directions, for the perfect lattice as it is at 0 K, whether or not that survives to this temperature.", "The force constants were fitted to the forces in 178 randomly displaced supercells, with Born charges found by perturbation theory with r²SCAN.", "The strongest bonds set the cubic forces' share, which says little of a loosely held atom.", "The carriers' medians are weighted by the heat that each mode carries, and that of the free path needn't be the product of the other two. These medians follow whichever modes still carry the heat, so more scattering can raise them.", "Branches are counted from the lowest at each wavevector.", "The phonons' mesh has 1,458 wavevectors, and a listed mode's share of the heat is that of all its equivalent wavevectors together. The modes nearest Γ also stand for the longer waves that the mesh misses, so their shares, and those of the lowest frequencies, depend on the mesh. The four-phonon rates are sampled at random, so the lifetime and share of a mode that is scattered mostly that way can be far off.", "Tunnelling between branches is in the conductivity, and is left out of the shares of the heat and of the medians.", "The grains' walls are taken to scatter every phonon. The values by axis within one grain have the bulk crystal's tunnelling.", "Wavevectors q are in the reciprocal axes of the conventional cell. After ≡ comes the shortest equivalent one.", "The values leave out spin–orbit coupling.", "The remaining notes are on the crystal's structure and ground state.", "r²SCAN puts Cu's and Ag's filled d levels too high, so such a compound's gap is typically 0.6 to 1.1 eV too narrow, and can close."], "caution": "Some of these results are doubtful; see the notes after them.", "values": {"conductivity_W_per_m_K": 3.1, "conductivity_by_axis_W_per_m_K": {"a": 3.0, "b": 2.8, "c": 3.5}, "principal_conductivities_W_per_m_K": [2.8, 3.0, 3.6], "isotopically_pure_conductivity_W_per_m_K": 3.2, "conductivity_in_100_nm_grains_W_per_m_K": 1.7, "conductivity_by_axis_within_one_100_nm_grain_W_per_m_K": {"a": 1.7, "b": 1.6, "c": 1.9}, "frequency_below_which_heat_is_carried_in_100_nm_grains_cm-1": {"50%": 42, "90%": 82}, "percent_of_heat_by_the_lowest_three_branches_in_100_nm_grains": 87, "lattice_thermal_diffusivity_mm2_per_s": 1.7, "isochoric_heat_capacity_MJ_per_m3_K": 1.8, "heat_carriers": {"median_free_path_nm": 90, "median_speed_km_per_s": 2.5, "median_lifetime_ps": 31, "percent_of_heat_capacity_that_carries_half_the_heat": 0.43}, "frequency_below_which_heat_is_carried_cm-1": {"50%": 35, "90%": 58}, "percent_of_heat_by_frequency_cm-1": {"0 to 10": 2, "10 to 20": 13, "20 to 30": 25, "30 to 40": 21, "40 to 50": 19, "50 to 60": 11, "60 to 70": 2, "70 to 80": 1, "80 to 90": 1, "over 90": 4}, "percent_of_heat_by_branch": {"1": 43, "2": 32, "3": 18, "4": 1, "5": 1, "6": 1, "7 to 24": 5}, "modes_that_carry_the_most_heat": [{"branch": 1, "at": "q = (0, 1/9, 0)", "equivalent_wavevectors": 2, "frequency_cm-1": 10, "speed_km_per_s": 2.1, "lifetime_ps": 360, "percent_of_heat": 2.5}, {"branch": 1, "at": "q = (1/9, 0, −1/9)", "equivalent_wavevectors": 2, "frequency_cm-1": 13, "speed_km_per_s": 2.4, "lifetime_ps": 200, "percent_of_heat": 2.3}, {"branch": 1, "at": "q = (1/9, 1/9, 0)", "equivalent_wavevectors": 4, "frequency_cm-1": 18, "speed_km_per_s": 3.0, "lifetime_ps": 78, "percent_of_heat": 2.3}, {"branch": 1, "at": "q = (1/9, 1/9, −1/9)", "equivalent_wavevectors": 4, "frequency_cm-1": 17, "speed_km_per_s": 2.9, "lifetime_ps": 71, "percent_of_heat": 2.0}, {"branch": 2, "at": "q = (0, 1/9, 1/9)", "equivalent_wavevectors": 4, "frequency_cm-1": 22, "speed_km_per_s": 2.7, "lifetime_ps": 78, "percent_of_heat": 1.9}, {"branch": 3, "at": "q = (1/9, 1/9, 0)", "equivalent_wavevectors": 4, "frequency_cm-1": 35, "speed_km_per_s": 4.7, "lifetime_ps": 27, "percent_of_heat": 1.9}, {"branch": 2, "at": "q = (1/9, 0, 0)", "equivalent_wavevectors": 2, "frequency_cm-1": 14, "speed_km_per_s": 2.5, "lifetime_ps": 150, "percent_of_heat": 1.8}, {"branch": 3, "at": "q = (1/9, 1/9, −1/9)", "equivalent_wavevectors": 4, "frequency_cm-1": 36, "speed_km_per_s": 4.5, "lifetime_ps": 26, "percent_of_heat": 1.8}], "heat_capacity_weighted_anharmonic_linewidth_percent_of_frequency": 5.7, "that_linewidth_without_four_phonon_scattering_percent": 3.2, "cubic_forces_at_classical_thermal_displacements_percent_of_harmonic": 28, "four_phonon_percent_of_heat_carrying_phonons_scattering": 18, "tunnelling_percent_of_conductivity": 4}, "structure": {"cell": {"a": 8.003, "b": 8.001, "c": 6.83, "beta": 124.73}, "sites": [["Cu", "4a", 0, 0.1511, 0], ["Al", "4a", 0.0449, 0.3941, 0.4986], ["Te", "4a", 0.148, 0.121, 0.7497], ["S", "4a", 0.15, 0.3788, 0.249]], "relaxed_in": "r²SCAN", "starting_structure": "a calculated one from the Open Quantum Materials Database"}, "ground_state": {"method": "r²SCAN", "program": "dft", "energy_above_hull_meV_per_atom": 45, "magnetic_order": "none"}, "notes_on_the_results": {"notes": ["The direction of the lowest principal value lies along b.", "The conductivity would be 24% higher without four-phonon scattering, and unchanged in the relaxation-time approximation.", "Our own correction for the longest sound waves, which phono3py's mesh samples poorly, gives 14% of the conductivity.", "Tunnelling isn't calculated again for the mean values without four-phonon scattering, with one isotope of each element and in grains, but is held at 0.14 W/(m K).", "By the fitted force constants, the lowest optical mode at Γ is 72 cm⁻¹, moving the atoms mostly along b, with 58% of its kinetic energy on Cu and 31% on Te; and the lowest mode of the waves that double the cell, at the zone-boundary point q = (1, 0, 0) ≡ (0, 1, 0), is 54 cm⁻¹, moving the atoms mostly along c, with 55% of its kinetic energy on Te and 42% on Cu.", "At 600 K its phonons are strongly damped. Heat then also shifts their frequencies, which is left out, and can change the value by a third or more.", "A separate calculation of its harmonic spectrum, by frozen waves, found no imaginary mode at its own wavevectors."]}, "run_times": {"this_property": ["Drawing of randomly displaced supercells: 2 s on 4 vCPUs (AMD EPYC).", "r²SCAN single point, 66 runs: from 8 s (40 atoms, 2×2×2 k-mesh) to 19 s (40 atoms, 12 k-points) on 16 vCPUs, summing to 13 min.", "r²SCAN single point, 116 runs: from 13 s (24 atoms, 9 k-points) to 34 s (32 atoms, 12 k-points) on 4 vCPUs (AMD EPYC), summing to 44 min.", "r²SCAN DFPT permittivity and Born charges with their ground state (8 atoms, 80 k-points, 288-point k-mesh for the density and further k-points of its own for the field's response): 57 s on 16 vCPUs (AMD EPYC).", "phono3py and FourPhonon, phonon Boltzmann transport with three-phonon scattering and randomly sampled four-phonon processes, after a fit of force constants to given forces (8 atoms, 1,458 three-phonon q-points): 4.7 min on 16 vCPUs (AMD EPYC).", "Together these used 8.0 vCPU-hours."]}}